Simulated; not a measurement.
{"formula": "AgBiMo2O8", "space_group": "I-4m2", "property": "electronic permittivity and Born charges", "method": {"name": "HSE06 perturbation theory, with the ions held, on the structure from r²SCAN", "program": "dft", "known_error": "In our tests of HSE06 on 19 crystals without moments, the electronic permittivity was typically 2% from the measured one, and at worst 35% too low."}, "notes": ["The indices and the reflectance, at normal incidence, hold well below the gap and above the vibrations, and the polarisability is by Clausius and Mossotti's relation. A single permittivity is a mean over directions, and the single index and the reflectance follow from the mean electronic permittivity. The principal indices are listed lowest first, and the birefringence is their spread.", "Tensors have x along a and y in the plane of a and b, and a Born tensor is that of the atom at its site's listed position, with a row for each direction of the field. An element's sites are numbered in the structure's order.", "The structure's stability wasn't tested in HSE06.", "The values leave out spin–orbit coupling.", "The remaining notes are on the crystal's structure and ground state.", "r²SCAN puts Cu's and Ag's filled d levels too high, so such a compound's gap is typically 0.8 to 1.5 eV too narrow, and can close.", "With spin–orbit coupling a gap in r²SCAN is usually too narrow, so it needn't be nearer the real one than the gap without."], "values": {"electronic_permittivity": 4.21, "refractive_index": 2.05, "principal_refractive_indices": [1.99, 1.99, 2.172], "birefringence": 0.181, "reflectance_below_the_gap": 0.119, "electronic_polarisability_Å3_per_formula_unit": 22.8, "electronic_permittivity_tensor": [[3.96, 0, 0], [0, 3.96, 0], [0, 0, 4.72]], "born_charges_e": [{"site": "Ag", "mean": 1.48}, {"site": "Bi", "mean": 5.93, "tensor": [[5.49, 0, 0], [0, 5.49, 0], [0, 0, 6.8]]}, {"site": "Mo1", "mean": 4.85, "tensor": [[4.95, 0, 0], [0, 4.95, 0], [0, 0, 4.65]]}, {"site": "Mo2", "mean": 3.92, "tensor": [[3.08, 0, 0], [0, 3.08, 0], [0, 0, 5.61]]}, {"site": "O1", "mean": -2.2, "tensor": [[-4.2, 0, -1.75], [0, -0.57, 0], [-1.59, 0, -1.82]]}, {"site": "O2", "mean": -1.85, "tensor": [[-2.02, 0, -0.56], [0, -0.71, 0], [-1.38, 0, -2.81]]}]}, "structure": {"cell": {"a": 7.449, "c": 6.644}, "sites": [["Ag", "2a", 0, 0, 0], ["Bi", "2c", 0, 0.5, 0.25], ["Mo", "2b", 0, 0, 0.5], ["Mo", "2d", 0, 0.5, 0.75], ["O", "8i", 0.1946, 0, 0.6519], ["O", "8i", 0.3165, 0, 0.0795]], "relaxed_in": "r²SCAN", "starting_structure": "a calculated one from the Alexandria database"}, "ground_state": {"method": "r²SCAN", "program": "dft", "energy_above_hull_meV_per_atom": 61, "magnetic_order": "none"}, "notes_on_the_results": {"notes": ["The remaining notes are on the crystal's structure and ground state.", "The crystal lies 61 meV per atom above another structure of this formula, one from OQMD in space group I-4."]}, "run_times": {"this_property": ["HSE06 single point (12 atoms, 3×3×3 k-mesh): 17 s on 16 vCPUs (Intel Xeon).", "HSE06 DFPT permittivity and Born charges with their ground state (12 atoms, 3×3×3 k-mesh, further k-points of its own for the field's response): 2.2 min on 16 vCPUs (Intel Xeon).", "Together these used 40 vCPU-minutes."]}}